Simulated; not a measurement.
{"formula": "CuCrTe4", "space_group": "C2/m", "property": "plasma frequency and Fermi velocity", "method": {"name": "r²SCAN+rVV10", "program": "The DFT code and BoltzTraP2 26.3.1", "known_error": "In our tests on 28 metals, its plasma frequencies missed the measured ones by 13% in the median and were mostly too high, most of all in the magnets Fe and FeSn, at 1.7 and 2.6 times the measured."}, "notes": ["BoltzTraP2 interpolated the bands from 551 irreducible k-points. The sums over the Fermi surface are at 300 K, without spin–orbit coupling. The plasma frequency is Drude's, unscreened. All electrons are taken to have one mean free path λ, which isn't calculated. Correlations that make electrons heavier are left out.", "These are the figures of the magnetic order that is given, and can change much with that order.", "The remaining notes are on the crystal's structure and ground state.", "r²SCAN+rVV10 can give a metal moments that are too large, or that the real one lacks, and can choose the wrong order."], "caution": "The crystal's structure or ground state is in some doubt; see the notes after the results.", "structure": {"cell": {"a": 12.622, "b": 3.995, "c": 7.118, "beta": 121.53}, "sites": [["Cu", "2a", 0, 0, 0], ["Cr", "2d", 0, 0.5, 0.5], ["Te", "4i", 0.1152, 0, 0.4137], ["Te", "4i", 0.3526, 0, 0.0557]], "relaxed_in": "r²SCAN+rVV10", "starting_structure": "a calculated one from the Alexandria database"}, "values": {"plasma_frequency_eV": 2.87, "rms_fermi_velocity_1e5_m_per_s": 5.87, "resistivity_times_mean_free_path_1e-16_ohm_m2": 37.5, "lowest_plasma_frequency_eV": 1.63, "highest_plasma_frequency_eV": 3.4, "resistivity_times_mean_free_path_along_best_axis_1e-16_ohm_m2": 28.0, "resistivity_times_mean_free_path_along_worst_axis_1e-16_ohm_m2": 92.4}, "ground_state": {"method": "r²SCAN+rVV10", "program": "dft", "energy_above_hull_meV_per_atom": 54, "magnetic_order": "antiferromagnetic"}, "notes_on_the_results": {"notes": ["The plasma frequency is 3.40 eV at 16° from the normal to the bc plane, 3.24 along b and 1.63 at 16° from c, with a root mean square of 2.87. On their own k-mesh, these sums have 0.23 states per eV and atom at the Fermi level.", "The resistivity times λ is 28.0 × 10⁻¹⁶ Ω m² at 15° from the normal to the bc plane, 29.9 along b and 92.4 at 15° from c, with a harmonic mean of 37.5.", "The remaining notes are on the crystal's structure and ground state.", "Another structure of this formula, one built by analogy with a form of AuCrTe₄, in space group P2/m, lies 29 meV per atom below the crystal."]}, "run_times": {"this_property": ["r²SCAN+rVV10 single point with band energies, 5 runs (12 atoms, 320 k-points, spin-polarised): from 40 s (bands at 198 k-points) to 1.8 min (bands at 551 k-points) on 16 vCPUs, summing to 7.2 min.", "BoltzTraP2, band interpolation and Boltzmann transport, 3 runs (12 atoms, 14 bands): from 5 s (82 irreducible k-points) to 8 s (551 irreducible k-points) on 4 vCPUs (Intel Xeon), summing to 18 s.", "Together these used 1.9 vCPU-hours."]}}